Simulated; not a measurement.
{"formula": "Cr2Rh8Zn", "space_group": "C2/m", "property": "orbital make-up of the electronic states", "method": {"name": "r²SCAN, with Löwdin's projections of the states", "program": "our DFT code", "known_error": "In our tests on 61 crystals, our DFT code and VASP agreed within 0.05 eV on a centre and 1 point on a share nine times in ten, but another choice of orbitals often changes a share by 10 to 60% of itself, and typically moves a centre by 0.1 eV, or by 0.3 for an early metal's d and 0.7 for a metal's p."}, "notes": ["Our DFT code projects the states on free atoms' orbitals, made orthogonal by Löwdin's method, and our own script averages over energy, so counts and shares are approximate.", "A shell's centre is the mean energy of the middle 80% of its filled states, over all its element's atoms, and its marks are the means around their 10% and 90% points. Its count includes its share of the bonds, so a formally empty shell has one too.", "In our tests against measurement (in arXiv:1505.05245 and arXiv:2007.11150), r²SCAN put the d states of Zn and Cd 1.6 to 3.2 eV too high.", "Energies are from the Fermi level, and states are counted down to −12 eV, or −17 for Cr 3d and Zn 3d. A shell may have gaps between its marks, so its centre is a mean and needn't be a level. Weight in a distant band can pull a mark far out, and the centre too.", "Densities of states are of both spins, and are converged to about 5%, except beside narrow peaks and in dips. Those at the Fermi level are averaged over about 0.1 eV, so beside a steep edge they take in its tail.", "The rest of the states lies in shells that aren't named, such as most elements' outer s, or in no orbital, as between the atoms. Most metals' empty p shells aren't projected on, so their neighbours' counts and shares take in part of that weight.", "The remaining notes are on the crystal's structure and ground state.", "r²SCAN puts the magnetic metals Cr, Fe and Co too low in energy beside many of their compounds, so one that has been made can seem unstable, most of all where that element is among its competing phases.", "r²SCAN can give a metal moments that are too large, or that the real one lacks, and can choose the wrong order."], "structure": {"cell": {"a": 13.611, "b": 3.788, "c": 6.013, "beta": 105.4}, "sites": [["Cr", "4i", 0.2691, 0, 0.3577], ["Rh", "4i", 0.0946, 0, 0.4602], ["Rh", "4i", 0.1821, 0, 0.9075], ["Rh", "4i", 0.3601, 0, 0.8104], ["Rh", "4i", 0.4545, 0, 0.2749], ["Zn", "2a", 0, 0, 0]], "relaxed_in": "r²SCAN", "starting_structure": "a calculated one from the Alexandria database"}, "values": {"filled_shells": {"Cr 3d": {"electrons_per_atom": 4.9, "centre_eV": -2.2, "lower_mark_eV": -4.7, "upper_mark_eV": -0.5}, "Rh 4d": {"electrons_per_atom": 8.2, "centre_eV": -2.93, "lower_mark_eV": -5.1, "upper_mark_eV": -0.7}, "Zn 3d": {"electrons_per_atom": 10.0, "centre_eV": -7.14, "lower_mark_eV": -7.2, "upper_mark_eV": -6.2}}, "states_at_the_fermi_level_per_eV_per_atom": 0.94, "mean_states_per_eV_per_atom_in_ranges_from_the_fermi_level": {"−1.5 to 0 eV": 1.26, "−0.3 to 0 eV": 1.03, "0 to 0.3 eV": 0.98, "0 to 1.5 eV": 0.8}, "shares_at_the_fermi_level_percent": {"Rh 4d": 74, "Cr 3d": 17, "the rest": 9}, "states_at_the_fermi_level_per_eV_per_atom_of_its_element": {"Cr 3d": 0.87, "Rh 4d": 0.96, "Zn 3d": 0.026}}, "ground_state": {"method": "r²SCAN", "program": "our DFT code", "energy_above_hull_meV_per_atom": 61, "magnetic_order": "antiferromagnetic"}, "notes_on_the_results": {"notes": ["Within 1.5 eV of the Fermi level the density of states, per eV and atom and averaged over about 0.1 eV, is highest (1.48) at −1.10 eV. Within 1.5 eV of the Fermi level it is lowest (0.42) at +1.20 eV."]}, "run_times": {"this_property": ["Our DFT code, r²SCAN single point with density of states (11 atoms, 600 k-points, 3,888-point k-mesh for the density of states, spin-polarised): 4.6 min on 16 vCPUs (AMD EPYC)."]}}